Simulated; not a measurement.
{"formula": "Yb2GeS4", "space_group": "P2_1/m", "property": "band gap under pressure", "method": {"name": "r²SCAN, from cells of slightly less and more volume with the shape and atoms relaxed, at 0 K", "program": "dft", "known_error": "In our tests of r²SCAN on nine mostly stiff crystals without moments, the gap's dE/d ln V was on average 1.0 eV from the measured one and its dE/dP 7 meV per GPa, though a soft crystal's error per GPa can be many times that."}, "notes": ["The remaining notes are on the crystal's structure and ground state.", "A real form can lie above another if it is made at high pressure or temperature. DFT can also misrank two forms, as r²SCAN puts rutile above anatase, and hcp Co above bcc.", "r²SCAN binds trivalent Yb too weakly, by about 0.6 eV for each Yb atom beyond its usual error, and divalent YbCl₂ by 0.4, in our tests against measurement.", "r²SCAN puts ytterbium's filled 4f states too high, so the real gap may be much wider than r²SCAN's."], "caution": "Some of these results are doubtful; see the notes after them.", "values": {"gap_slope_with_pressure_meV_per_GPa": -11.1, "gap_slope_with_log_volume_eV": 0.44, "least_direct_gap_slope_with_log_volume_eV": 0.25, "hydrostatic_bulk_modulus_GPa": 40.2}, "structure": {"cell": {"a": 6.497, "b": 6.621, "c": 7.613, "beta": 107.28}, "sites": [["Yb", "2e", 0.2215, 0.25, 0.0563], ["Yb", "2e", 0.2389, 0.25, 0.5584], ["Ge", "2e", 0.7528, 0.25, 0.1905], ["S", "2e", 0.5626, 0.25, 0.3871], ["S", "2e", 0.5646, 0.25, 0.897], ["S", "4f", 0.0088, 0.0023, 0.7487]], "relaxed_in": "r²SCAN", "starting_structure": "a calculated one from the Materials Project"}, "ground_state": {"method": "r²SCAN", "program": "dft", "energy_above_hull_meV_per_atom": 112, "band_gap_eV": 0.1, "band_gap_with_spin_orbit_eV": 0.0, "magnetic_order": "none"}, "notes_on_the_results": {"notes": ["With 1% less and more volume (steps of 0.01 in ln V), and the shape and atoms relaxed, the pressure changes by +0.41 and −0.39 GPa, which is a bulk modulus of 40.2 GPa. Each 1% of volume changes a by 0.27%, b by 0.51% and c by 0.21%, and the angles too.", "The r²SCAN gap changes by −4 meV when squeezed and by +5 meV when stretched, so dE/d ln V is 0.44 eV and dE/dP is −11.1 meV per GPa.", "The least direct gap changes by −2 meV when squeezed and by +3 meV when stretched, so its dE/d ln V is 0.25 eV and its dE/dP is −6.2 meV per GPa.", "Its elastic constants didn't settle whether the structure is mechanically stable, and these results are for it with its symmetry kept.", "A slope of under 1 eV in the volume is within the method's error, so even its sign is unsure.", "Spin–orbit coupling closes the gap in r²SCAN, so these values, which leave it out, may be far off.", "The remaining notes are on the crystal's structure and ground state.", "Another structure of this formula, one built by analogy with a form of Ca₂GeS₄, in space group Pnma, lies 103 meV per atom below the crystal.", "Spin–orbit coupling takes the ground state's density of states at the Fermi level from 0.00 to 5.99 per eV per atom."]}, "run_times": {"this_property": ["r²SCAN relaxation in a fixed cell, 7 runs (14 atoms, 120 k-points): from 10 s (1 step) to 31 s (4 steps) on 16 vCPUs (AMD EPYC), summing to 2.4 min.", "r²SCAN single point with band energies, 3 runs (14 atoms, 72 k-points, bands at 132 k-points): 16 to 19 s each on 16 vCPUs (AMD EPYC), summing to 52 s.", "Together these used 52 vCPU-minutes."]}}